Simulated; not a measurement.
{"formula": "Zr4Ru3Cu", "space_group": "Pmmm", "property": "relaxed structure and formation energy", "method": {"name": "r²SCAN", "program": "dft", "known_error": "On alloys and other crystals with few anions or none in our tests, it missed measured formation enthalpies by 0.05 eV per atom and volumes by 1.5% on average. Its competing phases and elements may have used any of our builds. Put on one zero, their energies agreed within 0.13 meV per atom in nine of ten, but about one magnetic run in fifty ended in another state."}, "notes": ["A learned potential took the relaxation's first steps, and DFT finished it. No distortion of lower symmetry was looked for, except any that an order of spins or orbitals brings, so the crystal may be unstable against one.", "The hull is built from a list of measured and predicted phases of these elements, in the same method. Most of those were relaxed by a learned potential and then loosely by DFT, which in a few left the potential's cell as it was.", "In our tests the cohesive energies of 22 transition metals missed by 0.4 eV per atom on average, and a compound carries its elements' errors in proportion.", "The states at the Fermi level are averaged over about 0.1 eV.", "A label such as Zr1 counts that element's sites, in the structure's order.", "The formation energy is relative to ω-Zr (lower in r²SCAN than its usual form), hcp Ru and fcc Cu.", "Our list of phases has no other structure of this formula, so none was compared."], "structure": {"cell": {"a": 3.247, "b": 4.612, "c": 9.253}, "sites": [["Zr", "1a", 0, 0, 0], ["Zr", "1c", 0, 0, 0.5], ["Zr", "2r", 0, 0.5, 0.2496], ["Ru", "1f", 0.5, 0.5, 0], ["Ru", "2s", 0.5, 0, 0.2492], ["Cu", "1h", 0.5, 0.5, 0.5]], "relaxed_in": "r²SCAN", "before_relaxation": {"source": "a calculated one from the Alexandria database", "space_group": "Pmmm", "cell": {"a": 3.258, "b": 4.65, "c": 9.33}, "sites": [["Zr", "1a", 0, 0, 0], ["Zr", "1c", 0, 0, 0.5], ["Zr", "2r", 0, 0.5, 0.249], ["Ru", "1f", 0.5, 0.5, 0], ["Ru", "2s", 0.5, 0, 0.2493], ["Cu", "1h", 0.5, 0.5, 0.5]]}}, "values": {"formation_energy_eV_per_atom": -0.558, "energy_above_hull_meV_per_atom": 23, "cohesive_energy_eV_per_atom": 6.25, "band_gap_eV": 0.0, "states_at_fermi_level_per_eV_per_atom": 0.49, "unenhanced_sommerfeld_coefficient_mJ_per_K2_per_mol_of_atoms": 1.16, "density_g_per_cm3": 8.77, "volume_Å3_per_atom": 17.32, "magnetic_order": "none", "dimensions_of_bonding": 3, "is_polar": false, "nearest_neighbours_Å": {"Zr–Cu": 2.82, "Zr–Ru": 2.82}, "neighbours": {"Zr1": "8 Ru at 2.82 Å and 6 Zr (2 at 3.25 and 4 at 3.26 Å)", "Zr2": "4 Cu at 2.82 Å, 4 Ru at 2.83 Å and 6 Zr (2 at 3.25 and 4 at 3.27 Å)", "Zr3": "6 Ru at 2.82 Å, 2 Cu at 2.83 Å and 6 Zr (2 at 3.25, 2 at 3.26 and 2 at 3.27 Å)", "Ru1": "8 Zr at 2.82 Å and 6 Ru (2 at 3.25 and 4 at 3.26 Å)", "Ru2": "8 Zr (6 at 2.82 and 2 at 2.83 Å), 4 Ru (2 at 3.25 and 2 at 3.26 Å) and 2 Cu at 3.27 Å", "Cu": "8 Zr (4 at 2.82 and 4 at 2.83 Å), 2 Cu at 3.25 Å and 4 Ru at 3.27 Å"}, "lowest_mixture_of_other_formulas": [{"formula": "ZrRu", "space_group": "Pm-3m", "share_of_atoms": 0.75, "formation_energy_eV_per_atom": -0.72, "structure_is_from": "the Materials Project"}, {"formula": "Zr7Cu10", "space_group": "Cmce", "share_of_atoms": 0.164, "formation_energy_eV_per_atom": -0.183, "structure_is_from": "the Materials Project"}, {"formula": "Zr2Cu", "space_group": "I4/mmm", "share_of_atoms": 0.086, "formation_energy_eV_per_atom": -0.128, "structure_is_from": "the Materials Project"}], "energy_above_that_mixture_meV_per_atom": 23}, "notes_on_the_results": {"notes": ["No lower state came from starting with parallel or opposed spins."]}, "run_times": {"relaxation_and_ground_state": ["The learned potential PET-MAD, first guess at the structure, which DFT may not use (8 atoms): 18 s on 4 vCPUs (AMD EPYC).", "r²SCAN single point, 10 runs (8 atoms): from 10 s (240 k-points, light settings) to 30 s (240 k-points, spin-polarised, light settings) on 4 vCPUs (AMD EPYC), summing to 3.0 min.", "r²SCAN single point, 4 runs (16 atoms, spin-polarised, light settings): from 10 s (120 k-points) to 18 s (112 k-points) on 16 vCPUs (AMD EPYC), summing to 60 s.", "r²SCAN relaxation, 2 runs (8 atoms): 10 s (270 k-points, 6 steps) and 14 s (616 k-points, 4 steps) on 16 vCPUs (AMD EPYC).", "r²SCAN single point with band energies (8 atoms, 324 k-points, bands at 269 k-points): 10 s on 16 vCPUs (AMD EPYC).", "Together these used 38 vCPU-minutes."]}}